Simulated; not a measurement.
{"formula": "Li2W2O7", "space_group": "P-1", "property": "point defect", "of": {"defect": "Fe on Li's site", "site": ["Li", "2i", 0.1409, 0.5024, 0.7666]}, "method": {"name": "r²SCAN supercell at one k-point, searched from several starting structures in PBEsol, corrected for its size, and set against HSE06's band edges", "program": "VASP 6.6.1, with our DFT code for the band edges and the permittivity, and pydefect 0.10.1 for the correction", "known_error": "Twenty-nine levels of Ti to Cu, nearly all in tetrahedral semiconductors, were 0.2 eV from measured ones on average, but both in gaps of over 3.5 eV were 0.8 too high; formation energies were 0.5 eV off for Schottky and Frenkel pairs, nearly all in halides, and a like calculation of neutral oxygen vacancies was 0.8 eV off."}, "notes": ["Where Fe has a partly filled d or f shell, its levels are less sure, since r²SCAN misplaces such a shell.", "The remaining notes are on the crystal's structure and ground state.", "In a wide-gap oxide of Ti, V, Nb, Ta, Mo or W, the gap in r²SCAN is typically 0 to 15% below the measured edge of absorption, by our tests."], "caution": "Some of these results are doubtful; see the notes after them.", "values": {"host_band_gap_eV": 5.11, "stable_charges": [3, 2, 1, 0], "further_charges_may_be_stable": true, "transition_levels": [{"charges": "+3/+2", "above_valence_band_eV": 0.35, "below_conduction_band_eV": 4.76}, {"charges": "+2/+1", "above_valence_band_eV": 2.56, "below_conduction_band_eV": 2.56}, {"charges": "+1/0", "above_valence_band_eV": 4.22, "below_conduction_band_eV": 0.89}], "formation_energy_with_fermi_level_at_valence_band_top_eV": {"+3": -5.86, "+2": -5.51, "+1": -2.95, "0": 1.27}, "formation_energy_with_fermi_level_in_mid_gap_eV": -0.4, "growth_for_these_energies": {"favours_the_defect": "most", "chemical_potentials_from_elements_at_0_K_eV": {"Fe": -0.5, "Li": -2.56}, "in_equilibrium_with": ["solid Li₂WO₄ from the Materials Project", "solid W₁₇O₄₇ from the Materials Project", "solid Li₂FeW₂O₈ from the Materials Project"]}, "unpaired_electrons": {"+3": 4, "+2": 5, "+1": 4, "0": 3}, "capture_of_a_carrier": {"charge_before": 2, "captures": "electron", "zero_phonon_line_eV": 2.56, "relaxation_energy_eV": 0.76, "mean_phonon_energy_meV": 73, "huang_rhys_factor": null, "classical_barrier_to_nonradiative_capture_eV": 1.06, "emission_peak_if_radiative_eV": 1.8, "emission_width_at_300_K_eV": 0.59}}, "structure": {"cell": {"a": 5.06, "b": 7.049, "c": 8.33, "alpha": 69.66, "beta": 77.44, "gamma": 84.82}, "sites": [["Li", "2i", 0.3093, 0.2394, 0.4046], ["Li", "2i", 0.1409, 0.5024, 0.7666], ["W", "2i", 0.1873, 0.9507, 0.8354], ["W", "2i", 0.3017, 0.7466, 0.3221], ["O", "2i", 0.0497, 0.1063, 0.6323], ["O", "2i", 0.0799, 0.7118, 0.8679], ["O", "2i", 0.1801, 0.9144, 0.0749], ["O", "2i", 0.1789, 0.5217, 0.3201], ["O", "2i", 0.3553, 0.6868, 0.5362], ["O", "2i", 0.3529, 0.2522, 0.7999], ["O", "2i", 0.4607, 0.0623, 0.266]], "relaxed_in": "r²SCAN", "starting_structure": "a calculated one from the Materials Project"}, "ground_state": {"method": "r²SCAN", "program": "our DFT code", "energy_above_hull_meV_per_atom": 0, "magnetic_order": "none"}, "notes_on_the_results": {"notes": ["Charges from +3 to −1 were calculated, in a supercell of 88 atoms whose images lie 9.6 Å apart. There, at one mean-value k-point, away from Γ, VASP relaxed 31 defect structures with PBEsol, and then, with r²SCAN, the best at each charge that the defect held. A relaxation stops, often at its first step in the second functional, once it is predicted to gain under 4 meV more in the first or 8 meV in the second, and that gain is counted. One that runs out of steps may have up to 50 meV left. The size correction (after Kumagai and Oba) uses a static permittivity of 5.9 to 11.6 by axis. Of two sites it is on the one that is lowest at a charge of +1, by 0.30 eV in PBEsol. Its other charges were started only there, and on another site its levels may differ.", "Aligned by the mean electrostatic potential, HSE06's valence-band top lies 0.71 eV below r²SCAN's, and its conduction-band bottom 0.43 eV above r²SCAN's, whose gap is 3.96 eV with the supercell's settings. These values leave out spin–orbit coupling, which narrows the ground state's gap by 0.03 eV. Unless it is said below, a deep level stays put while those edges move, so its depth changes by that edge's shift.", "At a charge of −1 the electron has a wide orbital made of the band's own states, so that electron's energy is counted from the conduction-band bottom, and moves with it from r²SCAN to HSE06. It isn't clear whether one of its orbitals shifts with a band edge from r²SCAN to HSE06, which leaves its acceptor level (between 4.45 and 4.88 eV above the valence-band top) unsettled.", "At a charge of +1, with four unpaired electrons and 92% of the atoms' spin on one Fe, it has 5 O at 1.89 to 2.29 Å, where Li had 4 O at 1.91 to 2.04 Å, and lies 0.4 Å off the site. At a charge of 0, with three unpaired electrons and 80% of the atoms' spin on one Fe, it has 4 O at 1.88 to 2.15 Å, where Li had 4 O at 1.91 to 2.04 Å. At a charge of +2, with five unpaired electrons and 84% of the atoms' spin on one Fe, it has 4 O at 1.84 to 1.91 Å, where Li had 4 O at 1.91 to 2.04 Å. At a charge of +3, with four unpaired electrons and 84% of the atoms' spin on one Fe, it has 4 O at 1.75 to 1.87 Å, where Li had 4 O at 1.91 to 2.04 Å. At a charge of −1, with two unpaired electrons and 64% of the atoms' spin on one Fe, it has 4 O at 1.89 to 2.03 Å, where Li had 4 O at 1.91 to 2.04 Å.", "At a charge of +2 the defect can capture an electron from the conduction-band bottom, which frees 2.56 eV. The atoms then move, by 4.5 amu^½ Å in mass-weighted distance, and give 0.76 eV to phonons, so the emission peaks at 1.80 eV. Of that relaxation, 0.29 eV is the correction for the cell's size, mostly for the ions' polarisation beyond it. The motion and its forces are only those within the cell. By the forces that set off that motion, the phonons' mean energy is 73 meV, and so the Huang–Rhys factor is 10. That makes the band 0.55 eV wide at half its height in the cold, and 0.59 eV at 300 K. The two states' parabolas cross 1.1 eV up, which is the classical barrier to capture without light. Any error in HSE06's gap passes into these energies. Stiff modes rule the phonons' mean energy, and far softer ones the atoms' motion, so that Huang–Rhys factor can't be trusted. This isn't the light of a transition within Fe's own d or f shells, which wasn't calculated. The electron is taken from its band's edge, though by this method it first traps itself in this crystal, by 0.77 eV, which would lower the zero-phonon line by as much. In our tests in GaN, this method's emission peaks were 0.15 to 0.9 eV too low.", "At a charge of −1, but for the move of the conduction-band bottom to HSE06's, electrons are bound hardly more deeply than in the perfect crystal, if at all, and may lie on the host. So that charge isn't counted. Whether a charge more negative than 0 is stable isn't known, since that turns on an energy that this method can't give.", "These numbers aren't settled, and are only for information. With the Fermi level at the valence-band top, the formation energy came out at 6.15 eV at a charge of −1. Counted from the valence-band top, the runs put the level (0/−1) at 4.88 eV.", "O₂ is taken as no richer than at 1000 K and 1 bar, and all else is at 0 K. With the Fermi level less than 2.95 eV above the valence-band top its energy is below zero, so it would form until it had pushed the Fermi level back.", "The level (+3/+2) lies inside r²SCAN's own valence band, and would leave the gap if it moved with that edge to HSE06's. By this method, the last hole at a charge of +3 is bound hardly more deeply, if at all, than one that traps itself in the perfect crystal, which gains 0.91 eV with its self-interaction avoided. So it may belong or pass to the host, and that charge may not be stable. Only the nearest neighbours are listed, so longer bonds may be left out. In such a compound of W, HSE06's gap may be too wide as well as too narrow, and the levels' depths err with it. The edges' error also passes into the formation energies of charged states, and of those with a shallow or localised carrier.", "The remaining notes are on the crystal's structure and ground state.", "The crystal's relaxation moved far from the starting structure."]}, "run_times": {"this_property": ["Our DFT code, r²SCAN single point (22 atoms, 45 k-points): 18 s on 4 vCPUs (AMD EPYC).", "Our DFT code, HSE06 single point with band energies (22 atoms, 24 k-points, bands at 4 k-points): 87 s on 16 vCPUs (AMD EPYC).", "Our DFT code, r²SCAN single point with band energies (22 atoms, 72 k-points, bands at 4 k-points): 10 s on 16 vCPUs (AMD EPYC).", "Our DFT code, r²SCAN DFPT Γ-point phonons, permittivity and Born charges with their ground state (22 atoms, 45 k-points, further k-points of its own for the field's response): 45 s on 16 vCPUs (AMD EPYC).", "pydefect, finite-size charge corrections, 31 runs: 2 to 4 s each on 4 vCPUs (AMD EPYC), summing to 75 s.", "Its runs, timed or not, include those on the perfect crystal, and any on an element, but not those behind its hull of competing phases."]}}